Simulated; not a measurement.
{"series": "Core levels after a step on diamond(111), with one H on each top C atom: HfL₄ binds at C–H and loses L as HL", "what_changes": "the ligand L", "about": "These values are gathered from the members' own records, and the series may have further members that aren't given here. A pair of members is compared in the methods that have both. The methods disagree on it if two put it in opposite orders, each by more than any stated margin, and it's otherwise too close to tell if one is within that margin. Signs are counted likewise. A percentage is null where the mean size is within the margin. Agreement between methods doesn't show that they're right.", "quantities": [{"quantity": "Hf 4f7/2 binding energy from the clean face's vacuum level, in eV", "methods_and_checks": ["Plane-wave PAW DFT in VASP 6.6.1, as the difference of total energies with and without a core hole, corrected on a surface for the hole's periodic images. Each functional takes the same structure, which r²SCAN+rVV10 in our DFT code relaxed, mostly from a learned potential's proposal. Each element's binding energies are tied to one measured line, so the functionals' agreement on their size shows little, and it's their changes between members that test them. The runs have a frozen core, and on our test molecules r²SCAN's 2p shifts of Al, Si, P and S were on average 6 to 7% larger than all-electron PySCF's, by up to 0.6 eV, and some metals' were off by as large a share or more. A small shift whose initial- and final-state parts nearly cancel can be off by a larger one. A member with unlike atoms of an element gives the sort that its note names. Unless the quantity names an element, that atom can be of another element from one member to the next, as the one that binds comes first. Outside metals each face has its own zero, its vacuum level, so a change of binding energy between faces includes that of their potentials, and spectra wouldn't show it as it stands. Members can differ in their site and coverage, and their own records have the known errors."], "members": [{"member": "Cl", "note": "4f7/2 of Hf in Cl3Hf, bonded to 3 Cl, and to C of the surface; its own record has a doubt; its sort is unchecked against measurements. Its energy was slow to settle, probably as electrons drifted into a level that the hole pulls down, so every functional's value may include some or all of that transfer. Its values, but for PBEsol's, are from a second start, which stops sooner, with less transfer of electrons, and where a transfer is real the first may be the better.", "HSE06": 21.55, "PBEsol": 21.21}, {"member": "NMe₂", "note": "4f7/2 of Hf in C6H18HfN3, bonded to 3 N, and to C of the surface; its own record has a doubt; its sort is unchecked against measurements. Its energy was slow to settle, probably as electrons drifted into a level that the hole pulls down, so every functional's value may include some or all of that transfer.", "HSE06": 19.96, "PBEsol": 19.7}]}, {"quantity": "shift from the substrate's own line, of a surface atom that the species has changed, in eV", "methods_and_checks": ["Plane-wave PAW DFT in VASP 6.6.1, as the difference of total energies with and without a core hole, corrected on a surface for the hole's periodic images. Each functional takes the same structure, which r²SCAN+rVV10 in our DFT code relaxed, mostly from a learned potential's proposal. Each element's binding energies are tied to one measured line, so the functionals' agreement on their size shows little, and it's their changes between members that test them. The runs have a frozen core, and on our test molecules r²SCAN's 2p shifts of Al, Si, P and S were on average 6 to 7% larger than all-electron PySCF's, by up to 0.6 eV, and some metals' were off by as large a share or more. A small shift whose initial- and final-state parts nearly cancel can be off by a larger one. A member with unlike atoms of an element gives the sort that its note names. Unless the quantity names an element, that atom can be of another element from one member to the next, as the one that binds comes first. Outside metals each face has its own zero, its vacuum level, so a change of binding energy between faces includes that of their potentials, and spectra wouldn't show it as it stands. Members can differ in their site and coverage, and their own records have the known errors."], "members": [{"member": "Cl", "note": "1s of surface C bonded to 3 C, and to Hf of the species; its sort is unchecked against measurements", "r²SCAN": -0.81, "HSE06": -0.75, "PBEsol": -0.77}, {"member": "NMe₂", "note": "1s of surface C bonded to 3 C, and to Hf of the species; its sort is unchecked against measurements", "r²SCAN": -1.29, "HSE06": -1.22, "PBEsol": -1.23}], "agreement": {"margin": 0.1, "all methods": {"on_each_member's_sign": {"agree": 2, "disagree": 0}, "on_each_pair's_order": {"agree": 1, "disagree": 0}}, "HSE06 against r²SCAN": {"on_each_member's_sign": {"agree": 2, "disagree": 0}, "on_each_pair's_order": {"agree": 1, "disagree": 0}, "mean_difference": 0.065, "mean_absolute_difference_as_percent_of_the_mean_size": 6.2, "mean_absolute_difference_in_changes_between_members_as_percent_of_their_mean_size": 2.1}, "PBEsol against r²SCAN": {"on_each_member's_sign": {"agree": 2, "disagree": 0}, "on_each_pair's_order": {"agree": 1, "disagree": 0}, "mean_difference": 0.05, "mean_absolute_difference_as_percent_of_the_mean_size": 4.8, "mean_absolute_difference_in_changes_between_members_as_percent_of_their_mean_size": 4.2}}}]}